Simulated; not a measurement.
{"formula": "RbSb2S4", "space_group": "P-1", "property": "Mössbauer parameters", "of": {"nucleus": "121Sb"}, "method": {"name": "r²SCAN+rVV10", "program": "dft", "known_error": "In our tests its isomer shifts missed 16 measured ones by 0.5 mm/s on average, and its quadrupole couplings missed 83 measured ones of various elements, three of them Sb's, by 10% in the median."}, "notes": ["The parameters are for atoms at rest. Velocities are for the γ ray of 37.13 keV. The coupling is eQVzz, for the ground level's tabulated quadrupole moment Q of −543 mb (Stone, IAEA, INDC(NDS)-0833, 2021). A site's number counts its element's sites in the structure's order.", "The isomer shift is against InSb, from the density at the nucleus by a straight line that is fitted to the measured shifts of 16 sites. In our tests that line put InSb itself at +0.47 mm/s, and not at zero. How well it ranks similar crystals hasn't been tested.", "Spin–orbit coupling is left out, which can move the gradients at and beside Sb. In our tests it moved some heavy elements' by next to nothing, and Bi's in Bi₂Se₃ by over half.", "The remaining notes are on the crystal's structure and ground state.", "The gap in r²SCAN+rVV10 is typically 20 to 30% too narrow, by our tests."], "structure": {"cell": {"a": 6.267, "b": 6.727, "c": 9.362, "alpha": 81.13, "beta": 87.52, "gamma": 75.16}, "sites": [["Rb", "2i", 0.1795, 0.1718, 0.0675], ["Sb", "2i", 0.1619, 0.1829, 0.5519], ["Sb", "2i", 0.4282, 0.5968, 0.6768], ["S", "2i", 0.088, 0.4817, 0.7215], ["S", "2i", 0.2114, 0.8484, 0.3978], ["S", "2i", 0.3132, 0.9295, 0.7734], ["S", "2i", 0.3993, 0.5783, 0.0763]], "relaxed_in": "r²SCAN+rVV10", "starting_structure": "a calculated one from the Open Quantum Materials Database"}, "values": {"sites": {"Sb1": {"isomer_shift_mm_per_s": -5.02, "quadrupole_coupling_mm_per_s": 11.28, "Vzz_1e21_V_per_m2": -25.7, "asymmetry": 0.2, "Vzz_axis": "at 26° to its shortest bond (to S)"}, "Sb2": {"isomer_shift_mm_per_s": -4.56, "quadrupole_coupling_mm_per_s": 10.41, "Vzz_1e21_V_per_m2": -23.7, "asymmetry": 0.48, "Vzz_axis": "at 43° to its shortest bond (to S)"}}, "mean_isomer_shift_mm_per_s": -4.79}, "ground_state": {"method": "r²SCAN+rVV10", "program": "dft", "energy_above_hull_meV_per_atom": 0, "magnetic_order": "none"}, "notes_on_the_results": {"notes": ["By Löwdin's projections, Sb1's valence shell holds 1.82 s and 2.43 p electrons, of which the p orbital along the axis of Vzz holds 0.94 electrons, and the two across it 0.74 each on average; Sb2's valence shell holds 1.80 s and 2.48 p electrons, of which the p orbital along the axis of Vzz holds 0.98 electrons, and the two across it 0.75 each on average. These counts move charge from anions to cations, so they compare only between sites with like neighbours, and to about 0.03 electron. In our tests such counts followed large changes of a gradient, but not always those of about 10%. In a few test crystals an s electron was worth about −19 mm/s of shift, and a p electron +1."]}, "run_times": {"this_property": ["r²SCAN+rVV10 single point with electric field gradients (14 atoms, 120 k-points): 8 s on 16 vCPUs (AMD EPYC).", "r²SCAN+rVV10 single point (14 atoms, 120 k-points): 36 s on 16 vCPUs (Intel Xeon).", "Together these used 12 vCPU-minutes."]}}